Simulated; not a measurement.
{"formula": "W3Al2Si4", "space_group": "C2", "property": "orbital make-up of the electronic states", "method": {"name": "r²SCAN, with Löwdin's projections of the states", "program": "our DFT code", "known_error": "In our tests on 61 crystals, our DFT code and VASP agreed within 0.05 eV on a centre and 1 point on a share nine times in ten, but another choice of orbitals often changes a share by 10 to 60% of itself, and typically moves a centre by 0.1 eV, or by 0.3 for an early metal's d and 0.7 for a metal's p."}, "notes": ["Our DFT code projects the states on free atoms' orbitals, made orthogonal by Löwdin's method, and our own script averages over energy, so counts and shares are approximate.", "A shell's centre is the mean energy of the middle 80% of its filled states, over all its element's atoms, and its marks are the means around their 10% and 90% points. Its count includes its share of the bonds, so a formally empty shell has one too.", "Energies are from the Fermi level, and states are counted down to −17 eV. A shell may have gaps between its marks, so its centre is a mean and needn't be a level. Weight in a distant band can pull a mark far out, and the centre too.", "Densities of states are of both spins, and are converged to about 5%, except beside narrow peaks and in dips. Those at the Fermi level are averaged over about 0.1 eV, so beside a steep edge they take in its tail.", "The rest of the states lies in shells that aren't named, such as most elements' outer s, or in no orbital, as between the atoms. Most metals' empty p shells aren't projected on, so their neighbours' counts and shares take in part of that weight.", "These states are calculated without spin–orbit coupling, which would split W 5d."], "structure": {"cell": {"a": 4.685, "b": 8.152, "c": 6.546, "beta": 90.17}, "sites": [["W", "2a", 0, 0, 0], ["W", "4c", 0.2484, 0.7459, 0.3233], ["Al", "4c", 0.2418, 0.4158, 0.3387], ["Si", "2a", 0, 0.3419, 0], ["Si", "2a", 0, 0.6563, 0], ["Si", "4c", 0.2449, 0.5817, 0.6674]], "relaxed_in": "r²SCAN", "starting_structure": "a calculated one, made by putting other elements into a structure from the Materials Project or the Crystallography Open Database and relaxing it with the learned potential PET-OMat"}, "values": {"filled_shells": {"W 5d": {"electrons_per_atom": 5.4, "centre_eV": -2.87, "lower_mark_eV": -6.7, "upper_mark_eV": -0.7}, "Al 3p": {"electrons_per_atom": 2.1, "centre_eV": -4.74, "lower_mark_eV": -10.7, "upper_mark_eV": -1.4}, "Si 3p": {"electrons_per_atom": 2.7, "centre_eV": -4.6, "lower_mark_eV": -9.2, "upper_mark_eV": -1.8}}, "states_at_the_fermi_level_per_eV_per_atom": 0.37, "mean_states_per_eV_per_atom_in_ranges_from_the_fermi_level": {"−1.5 to 0 eV": 0.36, "−0.3 to 0 eV": 0.51, "0 to 0.3 eV": 0.27, "0 to 1.5 eV": 0.15}, "shares_at_the_fermi_level_percent": {"W 5d": 77, "Si 3p": 10, "Al 3p": 6, "the rest": 7}, "states_at_the_fermi_level_per_eV_per_atom_of_its_element": {"W 5d": 0.87, "Al 3p": 0.098, "Si 3p": 0.082}}, "ground_state": {"method": "r²SCAN", "program": "our DFT code", "energy_above_hull_meV_per_atom": 0, "magnetic_order": "none"}, "notes_on_the_results": {"notes": ["Within 1.5 eV of the Fermi level the density of states, per eV and atom and averaged over about 0.1 eV, is highest (0.67) at the lower end of that range. Within 1.5 eV of the Fermi level it is lowest (0.008) at +1.25 eV."]}, "run_times": {"this_property": ["Our DFT code, r²SCAN single point with density of states (9 atoms, 486 k-points, 2,560-point k-mesh for the density of states): 38 s on 16 vCPUs (AMD EPYC)."]}}